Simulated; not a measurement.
{"formula": "Y2Au6In", "space_group": "P-3m1", "property": "Mössbauer parameters", "of": {"nucleus": "197Au"}, "method": {"name": "r²SCAN", "program": "dft", "known_error": "Those of linear gold(I) were 11 to 38% too small, and those of square-planar gold(III) up to 1.9 mm/s off, most of all where the measured one is near zero."}, "notes": ["Spin–orbit coupling is left out, which can move the gradients at and beside Au and In. In our tests it moved some heavy elements' by next to nothing, and Bi's in Bi₂Se₃ by over half.", "Where the asymmetry is near 1, the signs and Vzz's axis say little.", "The line was fitted to shifts from −1.47 to +2.45 mm/s, so one outside that range may be further off."], "structure": {"cell": {"a": 6.4, "c": 5.366}, "sites": [["Y", "2d", "1/3", "2/3", 0.1694], ["Au", "6i", 0.188, 0.812, 0.6782], ["In", "1a", 0, 0, 0]], "relaxed_in": "r²SCAN", "starting_structure": "a guess, made by putting other elements into a known structure and scaling its cell"}, "values": {"sites": {"Au": {"isomer_shift_mm_per_s": null, "quadrupole_splitting_mm_per_s": 0.81, "Vzz_1e21_V_per_m2": 6.71, "asymmetry": 0.94, "Vzz_axis": "along c"}}}, "ground_state": {"method": "r²SCAN", "program": "dft", "energy_above_hull_meV_per_atom": 89, "magnetic_order": "none"}, "notes_on_the_results": {"notes": ["The parameters are for atoms at rest. Velocities are for the γ ray of 77.3 keV. The splitting has the sign of eQVzz, for the ground level's tabulated quadrupole moment Q of +547 mb (Stone, IAEA, INDC(NDS)-0833, 2021).", "At Au the isomer shift comes out as +3.72 mm/s.", "By Löwdin's projections in the DFT code, Au's d orbitals hold 9.69 electrons, and dxy + dx²−y² − (dxz + dyz)/2 − dz² is +0.01, with z along the axis of Vzz. These counts move charge from anions to cations, so they compare only between sites with like neighbours, and to about 0.03 electron. A positive imbalance makes Vzz more positive, but uneven p orbitals, which aren't counted, often outweigh it.", "The isomer shift is against a source in Pt, from the density at the nucleus by a straight line that is fitted to the measured shifts of 12 sites. It misses those by nearly a fifth of their range, so the shift isn't given as a value."]}, "run_times": {"this_property": ["r²SCAN single point with electric field gradients (9 atoms, 2,535 k-points): 48 s on 4 vCPUs (Intel Xeon).", "r²SCAN single point with electric field gradients on a coarser k-mesh as a check (9 atoms, 1,200 k-points): 98 s on 4 vCPUs (Intel Xeon).", "r²SCAN single point (9 atoms, 576 k-points): 30 s on 4 vCPUs (AMD EPYC).", "Together these used 12 vCPU-minutes."]}}